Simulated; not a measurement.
{"formula": "Sc4AsSe2", "space_group": "Cmcm", "property": "optical response and colour of a metal", "method": {"name": "r²SCAN", "program": "dft", "known_error": "In our tests on 21 metals, its reflectance near 633 nm missed the measured one by 4 percentage points in the median, but by 19 to 28 in copper, TiN and AuAl₂, and in an earlier test by 38 in VN."}, "notes": ["The spectrum is that of independent particles, without local fields or spin–orbit coupling. The free electrons' damping isn't calculated, but taken as 0.1 eV. The transitions between bands are smeared by 0.1 eV, and their lifetimes, which would smooth peaks and dips, are left out.", "A reflectance is a flat surface's at normal incidence, and the colour is that of its mirror reflection in daylight. They and ε are means over polarisations. The film is free-standing and has that mean ε, and the sunlight is AM1.5G. The sphere is far smaller than the wavelength, and a value for a range is a mean over photon energy. The dip is the lowest clear local minimum from 390 to 750 nm, and its place is only rough.", "The lowest plasmon is taken as the first energy at which ε₁ rises through zero with an ε₂ under 2, or under 5 if that zero is sharp. The strongest peak of energy loss can lie far higher. Over 8 eV ε₁ often grazes zero, so the plasmon can be many eV wide, and another zero could have counted. Its energy hasn't been tested against measurement."], "structure": {"cell": {"a": 3.766, "b": 12.347, "c": 12.634}, "sites": [["Sc", "4a", 0, 0, 0], ["Sc", "4c", 0, 0.4461, 0.25], ["Sc", "8f", 0, 0.2798, 0.6282], ["As", "4c", 0, 0.1022, 0.25], ["Se", "8f", 0, 0.361, 0.0628]], "relaxed_in": "r²SCAN", "starting_structure": "a calculated one from the Alexandria database"}, "values": {"unscreened_plasma_energy_of_free_electrons_eV": 2.13, "least_unscreened_plasma_energy_over_polarisations_eV": 1.98, "polarisation_of_plasmon_and_onset": "along c", "lowest_plasmon_eV": 17.41, "interband_onset_eV": null, "reflectance_percent": {"450 nm": 32, "550 nm": 42, "633 nm": 42, "650 nm": 43}, "permittivity_at_633_nm": {"ε1": 0.41, "ε2": 11}, "dip_in_reflectance": {"wavelength_nm": 410, "reflectance_percent": 25}, "interband_ε2": {"0.5 eV": 65, "0.75 eV": 36, "1 eV": 25, "1.25 eV": 18, "1.5 eV": 14, "2 eV": 11, "3 eV": 5.4, "5 eV": 7.6}, "colour_CIELAB": {"L*": 70, "a*": -3, "b*": 11, "C*": 11}, "sunlight_absorbed_by_an_opaque_piece_percent": 51, "daylight_through_a_10_nm_film_percent": 42, "width_of_hyperbolic_range_eV": 0.0, "absorption_of_a_small_sphere_in_water_um2_per_um3": {"400 to 700 nm": 24, "700 to 1350 nm": 9.3}, "mean_interband_ε2_from_800_to_2500_nm": 28}, "ground_state": {"method": "r²SCAN", "program": "dft", "energy_above_hull_meV_per_atom": 86, "magnetic_order": "none"}, "notes_on_the_results": {"notes": ["The free electrons' plasma energy is 2.13 eV (2.0 along a, 2.1 along b and 2.3 along c). The plasmon is given for light polarised along c, where the crystal conducts best. That polarisation's ε₁ first rises through zero at 0.52 eV, but with an ε₂ of 44 that is too damped to count as a plasmon. The lowest zero that is sharp, or has little loss, is the plasmon at 17.41 eV.", "Up to 8 eV, the mean ε₂ of the transitions between bands has a local peak of 8.2 at 4.1 eV. For light polarised along c, the ε₂ of the transitions between bands is already over 1 at 0.3 eV, the lowest energy that is looked at, so no onset is given. A clear window, in which it stays under 1 just above the plasmon, is looked for only where the plasmon lies under 5 eV.", "At 633 nm, by axis, ε is 2.2 + 8.0i along a, −1.0 + 9.4i along b and 0.06 + 15i along c. Depending on the polarisation, it reflects 34% along a, 44% along b and 49% along c, a contrast of 15 points.", "Between 0.5 and 5 eV, a small sphere of it in water absorbs with its most prominent peak at 2.78 eV, where its cross-section for each volume is 31 μm² per μm³ and ε is 0.03 + 6.5i for the polarisation that absorbs most. By 5 eV that cross-section has risen further, to 48. The sphere's plasmon needs ε₁ near −3.5 and a small ε₂.", "From 1.50 eV to 2.77 eV, ε₁ is negative for one polarisation and positive for another, and that is the widest of several such stretches. But to count as hyperbolic it has to be larger in size than ε₂ in both, and no such range is 0.05 eV wide. Within that stretch it comes nearest at 2.32 eV, where ε is 2.2 + 9.3i along a, 0.21 + 6.7i along b and −3.3 + 11i along c."]}, "run_times": {"this_property": ["r²SCAN single point with independent-particle optics (14 atoms, 216 k-points, 124 empty bands): 57 min on 4 vCPUs (AMD EPYC)."]}}